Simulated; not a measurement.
{"formula": "C30H30Gd2N2O16", "space_group": "P-1", "property": "orbital make-up of the electronic states", "method": {"name": "r²SCAN+rVV10, with Löwdin's projections of the states", "program": "our DFT code", "known_error": "In our tests on 61 crystals, our DFT code and VASP agreed within 0.05 eV on a centre and 1 point on a share nine times in ten, but another choice of orbitals often changes a share by 10 to 60% of itself, and typically moves a centre by 0.1 eV, or by 0.3 for an early metal's d and 0.7 for a metal's p."}, "notes": ["Our DFT code projects the states on free atoms' orbitals, made orthogonal by Löwdin's method, and our own script averages over energy, so counts and shares are approximate.", "A shell's centre is the mean energy of the middle 80% of its filled states, over all its element's atoms, and its marks are the means around their 10% and 90% points. Its count includes its share of the bonds, so a formally empty shell has one too.", "What a shell has below the lowest energy that is counted, as in the 2s bands of N, O and F, is left out, so its count can be short.", "r²SCAN puts Gd's filled 4f states about 3 eV too high, and its empty ones too low.", "Energies are from the valence-band top, and states are counted down to −12 eV. A shell may have gaps between its marks, so its centre is a mean and needn't be a level. Weight in a distant band can pull a mark far out, and the centre too.", "The shares of the highest filled and the lowest empty state are means over any states that are degenerate with them. Those within 0.3 eV can differ, since a flatter band nearby can outweigh that state.", "The rest of the states lies in shells that aren't named, such as most elements' outer s, or in no orbital, as between the atoms. Most metals' empty p shells aren't projected on, so their neighbours' counts and shares take in part of that weight.", "The d shell of Gd is wide enough to take in part of the neighbours' states, so its weight in the filled states can be too high.", "These states are calculated without spin–orbit coupling, which would split Gd 4f.", "The remaining notes are on the crystal's structure and ground state.", "The gap in r²SCAN+rVV10 is typically 20 to 30% too narrow, by our tests.", "r²SCAN+rVV10 can choose the wrong magnetic order, or give one to a crystal that really has none."], "caution": "The crystal's structure or ground state is in some doubt; see the notes after the results.", "values": {"filled_shells": {"N 2p": {"electrons_per_atom": 2.9, "centre_eV": -3.91, "lower_mark_eV": -7.1, "upper_mark_eV": -0.1}, "H 1s": {"electrons_per_atom": 0.6, "centre_eV": -5.09, "lower_mark_eV": -8.6, "upper_mark_eV": -2.1}, "Gd 5d": {"electrons_per_atom": 1.1, "centre_eV": -3.44, "lower_mark_eV": -6.7, "upper_mark_eV": -0.7}, "Gd 4f": {"electrons_per_atom": 7.1, "centre_eV": -2.28, "lower_mark_eV": -2.4, "upper_mark_eV": -1.9}, "C 2p": {"electrons_per_atom": 2.6, "centre_eV": -4.51, "lower_mark_eV": -8.9, "upper_mark_eV": -0.7}, "O 2p": {"electrons_per_atom": 4.7, "centre_eV": -2.83, "lower_mark_eV": -6.7, "upper_mark_eV": -0.5}}, "shares_within_0.3_eV_of_the_valence_band_top_percent": {"N 2p": 36, "O 2p": 31, "C 2p": 20, "H 1s": 11, "the rest": 1}, "shares_within_0.3_eV_of_the_conduction_band_bottom_percent": {"C 2p": 74, "O 2p": 20, "Gd 5d": 1, "Gd 4f": 1, "the rest": 3}, "shares_of_the_highest_filled_state_percent": {"N 2p": 38, "O 2p": 30, "C 2p": 17, "H 1s": 12, "Gd 4f": 1, "the rest": 1}, "shares_of_the_lowest_empty_state_percent": {"C 2p": 73, "O 2p": 20, "Gd 4f": 2, "Gd 5d": 1, "the rest": 4}, "other_spins_edge_below_the_valence_band_top_eV": 0.03, "other_spins_edge_above_the_conduction_band_bottom_eV": 0.02, "top_and_bottom_have_opposite_spins": true}, "structure": {"cell": {"a": 8.661, "b": 10.228, "c": 10.666, "alpha": 62.43, "beta": 70.75, "gamma": 82.2}, "sites": [["N", "2i", 0.1371, 0.2311, 0.2807], ["H", "2i", 0.1028, 0.8494, 0.6139], ["H", "2i", 0.0447, 0.3192, 0.8995], ["H", "2i", 0.0072, 0.129, 0.5092], ["H", "2i", 0.0607, 0.6947, 0.5939], ["H", "2i", 0.0757, 0.4054, 0.6161], ["H", "2i", 0.0738, 0.1427, 0.1619], ["H", "2i", 0.1341, 0.1522, 0.7313], ["H", "2i", 0.2273, 0.4108, 0.6675], ["H", "2i", 0.2855, 0.1812, 0.1096], ["H", "2i", 0.2385, 0.6354, 0.9681], ["H", "2i", 0.2885, 0.9563, 0.8874], ["H", "2i", 0.1938, 0.0256, 0.2773], ["H", "2i", 0.3524, 0.3507, 0.156], ["H", "2i", 0.4665, 0.742, 0.6974], ["H", "2i", 0.5221, 0.9457, 0.7446], ["Gd", "2i", 0.3688, 0.5648, 0.3433], ["C", "2i", -0.014, 0.2021, 0.4028], ["C", "2i", 0.0229, 0.3991, 0.9429], ["C", "2i", 0.0761, 0.0852, 0.8488], ["C", "2i", 0.0868, 0.8904, 0.0861], ["C", "2i", 0.1336, 0.5776, 0.9815], ["C", "2i", 0.1563, 0.4758, 0.9244], ["C", "2i", 0.1621, 0.9764, 0.935], ["C", "2i", 0.1797, 0.7693, 0.1751], ["C", "2i", 0.1744, 0.1398, 0.2034], ["C", "2i", 0.2425, 0.3316, 0.2512], ["C", "2i", 0.3237, 0.4461, 0.8466], ["C", "2i", 0.4395, 0.7669, 0.4411], ["C", "2i", 0.483, 0.8548, 0.6112], ["C", "2i", 0.4718, 0.8863, 0.4726], ["C", "2i", 0.5121, 0.9681, 0.6379], ["O", "2i", 0.1097, 0.6889, 0.3124], ["O", "2i", 0.1799, 0.4566, 0.5848], ["O", "2i", 0.2191, 0.4009, 0.3258], ["O", "2i", 0.3255, 0.7477, 0.1131], ["O", "2i", 0.3419, 0.3624, 0.7839], ["O", "2i", 0.3755, 0.8008, 0.3405], ["O", "2i", 0.4455, 0.5047, 0.8422], ["O", "2i", 0.4752, 0.6337, 0.5156]], "relaxed_in": "r²SCAN+rVV10", "starting_structure": "a measured one from the Crystallography Open Database"}, "ground_state": {"method": "r²SCAN+rVV10", "program": "our DFT code", "energy_above_hull_meV_per_atom": 147, "magnetic_order": "ferromagnetic", "kind_of_order_is_decided_in_this_method": false}, "notes_on_the_results": {"notes": ["The remaining notes are on the crystal's structure and ground state.", "Its volume ends 6% smaller than in the measured structure from which it began.", "The magnetic order is undecided, since the lowest states are too close to rank with confidence."]}, "run_times": {"this_property": ["Our DFT code, r²SCAN+rVV10 single point with density of states (80 atoms, 3×3×3 k-mesh, 252-point k-mesh for the density of states, spin-polarised): 9.1 min on 16 vCPUs (AMD EPYC)."]}}